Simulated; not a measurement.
{"formula": "ScZrSi", "space_group": "P4/nmm", "property": "plasma frequency and Fermi velocity", "method": {"name": "r²SCAN", "program": "The DFT code and BoltzTraP2 26.3.1", "known_error": "In our tests on 28 metals, its plasma frequencies missed the measured ones by 13% in the median and were mostly too high, most of all in the magnets Fe and FeSn, at 1.7 and 2.6 times the measured."}, "notes": ["BoltzTraP2 interpolated the bands from 405 irreducible k-points. The sums over the Fermi surface are at 300 K, without spin–orbit coupling. The plasma frequency is Drude's, unscreened. All electrons are taken to have one mean free path λ, which isn't calculated. Correlations that make electrons heavier are left out."], "values": {"plasma_frequency_eV": 3.07, "rms_fermi_velocity_1e5_m_per_s": 3.43, "resistivity_times_mean_free_path_1e-16_ohm_m2": 19.0, "lowest_plasma_frequency_eV": 2.04, "highest_plasma_frequency_eV": 3.47, "resistivity_times_mean_free_path_along_best_axis_1e-16_ohm_m2": 15.3, "resistivity_times_mean_free_path_along_worst_axis_1e-16_ohm_m2": 36.8}, "structure": {"origin_choice": 2, "cell": {"a": 4.06, "c": 7.462}, "sites": [["Sc", "2c", 0.25, 0.25, 0.3502], ["Zr", "2a", 0.75, 0.25, 0], ["Si", "2c", 0.25, 0.25, 0.7269]], "relaxed_in": "r²SCAN", "starting_structure": "a calculated one from the Alexandria database"}, "ground_state": {"method": "r²SCAN", "program": "dft", "energy_above_hull_meV_per_atom": 109, "magnetic_order": "none"}, "notes_on_the_results": {"notes": ["The plasma frequency is 3.47 eV in the ab plane and 2.04 along c, with a root mean square of 3.07. On their own k-mesh, these sums have 0.63 states per eV and atom at the Fermi level.", "The resistivity times λ is 15.3 × 10⁻¹⁶ Ω m² in the ab plane and 36.8 along c, with a harmonic mean of 19.0."]}, "run_times": {"this_property": ["r²SCAN single point with band energies, 2 runs (6 atoms, 384 k-points): 16 s (bands at 72 k-points) and 19 s (bands at 160 k-points) on 4 vCPUs (Intel Xeon).", "r²SCAN single point with band energies, 3 runs (6 atoms, 384 k-points): from 4 s (bands at 405 k-points) to 7 s (bands at 320 k-points) on 16 vCPUs, summing to 18 s.", "BoltzTraP2, band interpolation and Boltzmann transport, 3 runs (6 atoms, 6 bands): from 3 s (160 irreducible k-points) to 5 s (405 irreducible k-points) on 4 vCPUs (AMD EPYC), summing to 12 s.", "Together these used 7.9 vCPU-minutes."]}}